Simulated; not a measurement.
{"formula": "CuInAl4S8", "space_group": "R3m", "property": "refractive index and optical absorption", "method": {"name": "r²SCAN by independent particles, moved to HSE06's gap, without excitons, local fields, phonons or spin–orbit coupling", "program": "dft", "known_error": "In our tests on 54 crystals with direct gaps over 1.2 eV, it missed the refractive index measured below the gap by 3% on average, while Abbe numbers were about a quarter too high, and absorption near the edge was often only half the measured."}, "notes": ["The onsets share the error of HSE06's gap. In our tests on 80 compounds of Cu or Ag, HSE06 missed the measured gap by 0.35 eV on average, and was usually too narrow.", "The remaining notes are on the crystal's structure and ground state.", "r²SCAN puts Cu's and Ag's filled d levels too high, so such a compound's gap is typically 0.6 to 1.1 eV too narrow, and can close."], "caution": "Some of these results are doubtful; see the notes after them.", "structure": {"cell": {"a": 7.128, "c": 17.661}, "sites": [["Cu", "3a", 0, 0, 0], ["In", "3a", 0, 0, 0.3699], ["Al", "3a", 0, 0, 0.7504], ["Al", "9b", 0.1571, 0.8429, 0.21], ["S", "3a", 0, 0, 0.1311], ["S", "3a", 0, 0, 0.6179], ["S", "9b", 0.1605, 0.8395, 0.4658], ["S", "9b", 0.1705, 0.8295, 0.9499]], "relaxed_in": "r²SCAN", "starting_structure": "a calculated one from the Materials Project"}, "values": {"refractive_index_at_long_wavelengths": 2.47, "electronic_permittivity": 6.1, "refractive_index_at_589_nm": 2.61, "refractive_index_at_589_nm_by_polarisation": {"across c": 2.61, "along c": 2.62}, "birefringence_at_long_wavelengths": 0.016, "birefringence_at_589_nm": 0.015, "abbe_number": null, "onset_of_direct_absorption_at_1_per_μm_eV": 2.39, "onset_above_band_gap_eV": 0.37, "onset_of_direct_absorption_at_10_per_μm_eV": 4.3, "direct_absorption_at_589_nm_per_μm": 0.049, "efficiency_of_an_ideal_solar_cell_0.5_μm_thick_by_direct_absorption_percent": 12.9}, "ground_state": {"method": "r²SCAN", "program": "dft", "energy_above_hull_meV_per_atom": 29, "magnetic_order": "none"}, "notes_on_the_results": {"notes": ["Every transition is moved up by 0.68 eV, which makes the least direct gap 2.02 eV, as in HSE06. That is also its band gap.", "The transition across r²SCAN's least direct gap, at Γ, is weak: its Kane energy 2|p|²/m is 0.01 eV, as a mean over polarisations (0.02 across c and 0.00 along c). That is summed over the 2 transitions within about 0.03 eV of the lowest. The first transition at that point whose mean Kane energy is 1 eV or more lies 2.16 eV higher.", "Direct absorption that is under 1 per μm, but can still matter in a thick piece, begins at the least direct gap of 2.02 eV.", "The polarisations' onsets lie close together: their spread, from where one reaches 1 per μm to where all do, is 0.01 eV.", "Up to 9 eV, the mean ε₂, smoothed, has peaks of 12 at 7.3 eV and 11 at 8.4 eV.", "Light of 589 nm lies above the direct gap, so the index there is the real part of a complex one, which we haven't tested and which can change fast with the wavelength. The mean index rises by 0.1232 from 656 to 486 nm, for an Abbe number of 13.1, which doesn't count, since the crystal absorbs at or near those wavelengths.", "Sunlight (AM1.5G) offers 14.1 mA/cm² above the band gap of 2.02 eV, of which a film 500 nm thick on a mirror, with no reflection at its front, absorbs 8.2. With only the radiative loss of a perfect absorber with that gap, a film's efficiency would be 12.9%."]}, "run_times": {"this_property": ["HSE06 single point with band energies (14 atoms, 4×4×4 k-mesh, bands at 1 k-point): 75 s on 16 vCPUs (Intel Xeon).", "r²SCAN single point with independent-particle optics, 2 runs (14 atoms, 4×4×4 k-mesh): 9 s (1 k-point for the optics, 20 empty bands) and 8.1 min (52 empty bands) on 4 vCPUs (Intel Xeon).", "Together these used 53 vCPU-minutes."]}}